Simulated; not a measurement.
{"formula": "V2O5", "space_group": "Cc", "property": "point defect", "of": {"defect": "Cl on O's site", "site": ["O", "4a", 0.5167, 0.1575, 0.0203]}, "method": {"name": "HSE06 supercell at one k-point, with the atoms held where r²SCAN left them after a search in PBEsol, and corrected for its size", "program": "VASP 6.6.1, with our DFT code for the band gap and the permittivities, and pydefect 0.10.1 for the correction"}, "notes": ["Charges from +1 to −1 were calculated, in a supercell of 70 atoms whose images lie 10.5 Å apart. There, at one mean-value k-point, away from Γ, VASP relaxed eleven defect structures with PBEsol, and then, with r²SCAN, the best at each charge that the defect held. A relaxation stops, often at its first step in the second functional, once it is predicted to gain under 4 meV more in the first or 8 meV in the second, and that gain is counted. One that runs out of steps may have up to 50 meV left. The size correction (after Kumagai and Oba) uses a static permittivity of 16 to 34 by axis. Of three sites it is on the one that is lowest at a charge of +1, by 0.29 and 0.31 eV in PBEsol. Its other charges were started only there, and on another site its levels may differ. Of the five sites that O has, only three were calculated.", "Only the nearest neighbours are listed, so longer bonds may be left out.", "In such a compound of V, HSE06's gap may be too wide as well as too narrow, and the levels' depths err with it.", "The remaining notes are on the crystal's structure and ground state.", "The gap in r²SCAN is typically 20 to 30% too narrow, by our tests."], "caution": "Some of these results are doubtful; see the notes after them.", "values": {"host_band_gap_eV": 2.98, "stable_charges": [1, 0], "transition_levels": [{"charges": "+1/0", "above_valence_band_eV": 1.68, "below_conduction_band_eV": 1.29}]}, "structure": {"cell": {"a": 7.603, "b": 7.31, "c": 7.568, "beta": 116.41}, "sites": [["V", "4a", 0, 0.1266, 0], ["V", "4a", 0.2024, 0.2708, 0.7061], ["O", "4a", 0.1191, 0.2632, 0.9038], ["O", "4a", 0.1623, -0.0197, 0.1732], ["O", "4a", 0.3306, 0.5039, 0.3222], ["O", "4a", 0.3906, 0.245, 0.6119], ["O", "4a", 0.5167, 0.1575, 0.0203]], "relaxed_in": "r²SCAN", "starting_structure": "a calculated one from the Open Quantum Materials Database"}, "ground_state": {"method": "r²SCAN", "program": "our DFT code", "energy_above_hull_meV_per_atom": 15, "magnetic_order": "none"}, "notes_on_the_results": {"notes": ["VASP then ran HSE06 on two of the defect's structures and on the perfect cell, with the atoms held. Those are the states that were stable in r²SCAN or might become so, and the hybrid hasn't tested any other charge. The valence-band top is the perfect cell's highest level, moved by r²SCAN's step from its k-point to the true top, and the gap of 3.0 eV is HSE06's by our DFT code.", "As the Fermi level rises through the gap, the defect's charge goes from +1 to 0. (+1/0) lies 1.68 eV above the valence-band top and 1.29 eV below the conduction-band bottom. No negative state was found to be stable in the gap.", "Counting from the valence-band top, the study from r²SCAN's energies, in the same gap, has (+1/0) at 2.09 eV.", "At a charge of +1, it has 1 V at 2.17 Å, where O had 1 V at 1.57 Å, and lies 0.3 Å off the site. At a charge of 0, with one unpaired electron and 78% of the atoms' spin on one V, it has 1 V at 2.24 Å, where O had 1 V at 1.57 Å, and lies 0.3 Å off the site.", "At a charge of +1, HSE06 leaves a force of 1.0 eV/Å, net of any in the perfect cell, on an atom, so that state might gain up to some tenths of an eV by relaxing.", "At a charge of −1 the extra electrons spread widely from each of the search's usual starting structures that settled in PBEsol, whose conduction band lies too low. So three distorted starting structures were relaxed again at a k-point where that band lies 0.25 eV higher. None gave a settled structure with those electrons localised in the gap. A DX centre isn't ruled out.", "The remaining notes are on the crystal's structure and ground state.", "The crystal lies 15 meV per atom above another structure of this formula, one from our own calculations in space group P4/n."], "on_the_method": {"known_error": "Twenty donors' levels were 0.13 eV from measured ones on average, but the eight deeper than 0.1 eV were 0.3 off and the worst 1.2."}}, "run_times": {"this_property": ["Our DFT code, r²SCAN single point (14 atoms, 63 k-points): 11 s on 4 vCPUs (AMD EPYC).", "Our DFT code, HSE06 single point with band energies (14 atoms, 63 k-points, bands at 2 k-points): 73 s on 16 vCPUs (AMD EPYC).", "Our DFT code, r²SCAN single point with band energies (14 atoms, 96 k-points, bands at 4 k-points): 15 s on 4 vCPUs (AMD EPYC).", "Our DFT code, r²SCAN DFPT Γ-point phonons, permittivity and Born charges with their ground state (14 atoms, 100 k-points, further k-points of its own for the field's response): 50 s on 16 vCPUs (AMD EPYC).", "pydefect, finite-size charge corrections, 11 runs: 2 to 3 s each on 4 vCPUs, summing to 27 s.", "Its runs, timed or not, include those on the perfect crystal, and the semilocal search for the defect's structures."]}}